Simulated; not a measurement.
{"subject": "Diffusion of one Mo adatom on Al(111) with Co in a quarter of its top layer", "series": ["Adatoms on Al(111) with Co in a quarter of its top layer, in which the adatom changes", "Mo adatoms on Al(111), with a solute in a quarter of its top layer, in which the solute changes"], "substrate": "The cell has Al₆₀Co₄ and one adatom, in 11.35 × 11.35 Å at 60°, and is 22.5 Å high. It was cut from the fcc crystal (a = 4.014 Å in PBEsol), with close-packed rows along x, and its lowest 32 atoms are held. The added element's arrangement is a chosen model, p(2×2), and wasn't compared with others, such as mixed, clustered or misfitted ones. The clean slab was relaxed in each semilocal method, also from one random shake, after which it distorted by up to 1.95 Å in PBEsol (which lowers the cell by 1.69 eV) and by up to 2.10 Å in RPBE (which lowers the cell by 1.42 eV). Each method keeps its own lowest structure, and the others' began from r²SCAN+rVV10's. No other reconstruction was tried, whatever the real face does.", "method": {"PBEsol": "Plane-wave PAW in the DFT code, with a cutoff of 420 eV (the middle of a smooth one), 3 × 3 k-points centred on Γ, Gaussian smearing of 0.15 eV extrapolated to zero, and a dipole correction. Spin is collinear, with a free moment. Each site and saddle is converged to 0.03 eV/Å on DFT's own forces, and each saddle's DFT curvature along its path is negative or nearly zero, unless a doubt says otherwise. Forces had an SCF tolerance of 1e-6 eV an atom, which is looser than the default. Each energy had the default, and the program's search for lower electronic states. In a magnetic slab that search keeps the order of the slab's moments.", "r²SCAN+rVV10": "Converged in the same way at its own lattice constant (-0.6%), with a cutoff of 510 eV. PBEsol's points didn't give its barriers, so it had a search of its own, from those paths.", "RPBE": "Converged in the same way at its own lattice constant (+1.3%), with a cutoff of 420 eV. Its points began at PBEsol's, and it had no search of its own for other sites or paths.", "search": "The learned potential PET-OMat-S v1.0.0, corrected to this case's 23 PBEsol points, proposed the structures. From 43 unlike places it found 1 site and traced 0 paths between sites. Exchange with the surface's atoms isn't covered. Every energy here is DFT's, but which sites a saddle joins, and the stability of each point in other directions, rest on that corrected potential.", "left_out": "The energies have no zero-point or thermal part, and no spin–orbit coupling. The cell is neutral, and the surface has no defects but those named."}, "known_errors": ["No measurement on a strained, capped, alloyed or partly covered metal was compared. Against 87 measured barriers on flat faces, mostly of metals, r²SCAN+rVV10's median error is 26% (0.08 eV), more often too high than too low, which misses our mark of 20%. Between cases that share an adatom or a substrate and differ by over 0.1 eV, it has the right order in 169 of 186 pairs, with a mean error of 47% of the mean difference. The measurements have errors too, and those of different laboratories sometimes differ severalfold. On the 67 that all three have, the median errors are 25% in r²SCAN+rVV10, 26% in PBEsol and 19% in RPBE.", "Against 26 measured adsorption energies of metal atoms, nearly all on metals, r²SCAN+rVV10's median error is 26% (0.53 eV; always guessing the measured median gives 15%), and it binds too strongly in 21. That misses our mark of 10%.", "A harder search from other starts, begun on another potential, was made for 24 random cases of this sort. It changed none of 31 barriers by over 0.03 eV, and 2 more had a value in only one of the searches. Rearranged structures are only met by chance, and it met one over 0.1 eV below the usual search's lowest in 1 of those cases. In one its lowest site was 1.6 eV (20%) higher.", "In 15 random cases on flat metals, two more layers with a finer k-mesh and more vacuum changed barriers by a mean of 0.01 eV (2% of their mean size) and at most 0.03 eV, and adsorption energies by a mean of 0.04 eV (1% or less of their mean size) and at most 0.14 eV. In 1 case the larger cell gave no barrier. In one more the two cells' lowest sites were unlike structures, 2.8 eV apart.", "In 11 random cases on flat metals, a wider cell changed barriers by a mean of 0.01 eV (3% of their mean size) and at most 0.07 eV, and adsorption energies by a mean of 0.04 eV (1% of their mean size) and at most 0.11 eV. In one more the two cells' lowest sites were unlike structures, 1.1 eV apart."], "meanings": "An adsorption energy is from the clean slab and the free atom, and is negative where the atom binds. A barrier for hopping is the highest saddle on the lowest route that was found from the adatom's lowest site to a copy of it, less that site's energy. A structure counts as rearranged, and not as a site, if an atom of the slab has left its place, or if the adatom lies over 2 Å below where it would touch the slab from above (by covalent radii).", "doubts": ["Some of these results are doubtful; see the notes after them."], "energies_eV": {"adsorption energy": {"PBEsol": -4.457, "RPBE": -3.332}, "adsorption energy in the rearranged structure": {"PBEsol": -8.042}}, "not_found": ["PBEsol has no barrier for hopping in the easiest direction, as its search found no stable site or no path for that.", "r²SCAN+rVV10 has no barrier for hopping in the easiest direction, as the starts that were followed sank or reacted on the learned potential. That is no proof that DFT has no site on the surface."], "agreement_between_methods": ["The adsorption energy spans 1.125 eV among these 2 methods, or 29% of their mean size.", "They agree on the sign of each energy that more than one of them gives."], "sites_and_saddles_in_PBEsol": {"lowest site": {"place": "2.0 Å from a bridge", "nearest_neighbours_A": "1 Co at 2.15", "height_over_the_clean_slab's_outermost_atom_A": 0.88, "most_displaced_atom_of_the_slab": "Al, by 0.58 Å", "adatom's_Bader_charge_e": -1.22, "adatom's_Hirshfeld_moment_muB": 0.0, "change_in_the_work_function_eV": -0.13, "atoms_around_the_adatom_A": "Mo 0.00 0.00 0.00; Co 0.04 0.18 -2.14; Al 2.26 -0.63 -1.02; Al -2.11 -0.87 -1.29; Al -1.70 1.82 -0.90; Al 1.28 2.18 -1.04; Al 0.12 -2.55 -1.05; Al 0.08 -1.45 -3.78; Al -1.36 1.19 -3.72; Al 1.62 0.96 -3.73"}, "rearranged structure": {"energy_over_the_lowest_site_eV": -3.585, "place": "beneath the surface", "nearest_neighbours_A": "1 Al at 2.73, 2 Al at 2.75, 2 Al at 2.76, 1 Al at 2.80, 1 Al at 2.81, 1 Al at 2.83, 1 Al at 2.84, 1 Al at 2.90, 1 Al at 2.99, 1 Al at 3.25", "height_over_the_clean_slab's_outermost_atom_A": -2.84, "most_displaced_atom_of_the_slab": "Al, by 0.94 Å, with its neighbours 1 Co at 2.39, 1 Al at 2.57, 1 Al at 2.61, 1 Al at 2.65, 1 Al at 2.68, 1 Mo at 2.90 Å", "adatom's_Bader_charge_e": -1.25, "adatom's_Hirshfeld_moment_muB": 0.0, "change_in_the_work_function_eV": 0.07, "atoms_around_the_adatom_A": "Mo 0.00 0.00 0.00; Al 2.73 0.04 -0.05; Al -2.75 -0.03 0.01; Al 1.38 -0.84 -2.23; Al -1.35 -2.40 0.00; Al -0.04 1.62 -2.23; Al -1.46 -0.84 -2.23; Al 1.33 2.47 -0.01; Al -1.39 2.46 0.15; Al 1.45 -2.44 0.15; Al 0.60 0.60 2.77; Al -0.25 -1.79 2.38; Al -1.98 0.84 2.43; Co 2.58 1.52 1.80; Al 2.60 -1.15 2.43; Al 2.80 1.62 -2.23; Al -0.04 -3.30 -2.23; Al -2.88 1.62 -2.23; Al -2.96 -1.75 2.35; Al 0.83 3.23 2.55"}}, "clean_surface": {"work_function_eV": {"PBEsol": 4.02, "r²SCAN+rVV10": 4.07, "RPBE": 3.9}, "largest_Hirshfeld_moment_of_an_atom_muB": {"PBEsol": 0.0, "r²SCAN+rVV10": 1.33, "RPBE": 0.0}}, "free_atom": {"moment_muB": {"PBEsol": 6.0, "r²SCAN+rVV10": 6.0, "RPBE": 6.0}}, "notes_on_the_results": {"doubts": ["The search met a structure in which the atom has gone beneath the surface, or displaced or reacted with its atoms, and which is 3.58 eV lower in PBEsol. So any barriers are those of a metastable adatom, and the barrier to that structure, which wasn't calculated, may be lower.", "The clean slab is magnetic in r²SCAN+rVV10 (up to 1.33 μB on an atom), but not in PBEsol and RPBE. That magnetism may be an error of the functional, which its values then carry.", "The clean slab takes another structure in PBEsol and RPBE than in r²SCAN+rVV10, so their values are for unlike surfaces."]}, "run_times": ["r²SCAN+rVV10 relaxation of a bulk metal in the DFT code (1 atoms): 7 s on 8 vCPUs (AMD EPYC).", "r²SCAN+rVV10 relaxation of a clean slab (64 atoms): 330 s on 16 vCPUs (AMD EPYC).", "PBEsol relaxation of a bulk metal in the DFT code (1 atoms): 5 s on 8 vCPUs (AMD EPYC).", "PBEsol relaxation of a clean slab, 2 runs (64 atoms): 39 to 112 s each on 16 vCPUs (AMD EPYC).", "search for sites and paths on the learned potential PET-OMat-S v1.0.0 (65 atoms): 613 s on 8 vCPUs (Intel Xeon).", "PBEsol single points that steer the search in the DFT code, 10 runs (65 atoms): 34 to 96 s each on 16 vCPUs (AMD EPYC, Intel Xeon, Intel Xeon 6975P-C).", "search for sites and paths on the learned potential PET-OMat-S v1.0.0, corrected to the DFT points so far, 6 runs (65 atoms): 56 to 320 s each on 8 vCPUs (AMD EPYC).", "PBEsol points that settle a minimum, and its search for lower states, in the DFT code, 2 runs (65 atoms): 120 to 122 s each on 16 vCPUs (AMD EPYC, AMD EPYC 9755).", "PBEsol single point of a clean slab, with the search for lower states, in the DFT code (64 atoms): 75 s on 16 vCPUs (AMD EPYC).", "PBEsol states of a free atom in the DFT code (1 atoms): 10 s on 8 vCPUs (AMD EPYC).", "r²SCAN+rVV10 single point of a clean slab, with the search for lower states, in the DFT code (64 atoms): 407 s on 16 vCPUs (AMD EPYC).", "r²SCAN+rVV10 states of a free atom in the DFT code (1 atoms): 32 s on 8 vCPUs (AMD EPYC).", "r²SCAN+rVV10 points that settle a minimum, and its search for lower states, in the DFT code, 2 runs (65 atoms): 755 to 1,944 s each on 16 vCPUs (AMD EPYC, AMD EPYC 9755).", "r²SCAN+rVV10 single points that steer the search in the DFT code (65 atoms): 121 s on 16 vCPUs (AMD EPYC).", "RPBE relaxation of a bulk metal in the DFT code (1 atoms): 6 s on 8 vCPUs (AMD EPYC).", "RPBE relaxation of a clean slab, 2 runs (64 atoms): 58 to 128 s each on 16 vCPUs (AMD EPYC).", "RPBE single point of a clean slab, with the search for lower states, in the DFT code (64 atoms): 77 s on 16 vCPUs (AMD EPYC).", "RPBE states of a free atom in the DFT code (1 atoms): 9 s on 8 vCPUs (AMD EPYC).", "RPBE points that settle a minimum, and its search for lower states, in the DFT code (65 atoms): 274 s on 16 vCPUs (Intel Xeon)."]}